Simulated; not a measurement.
{"formula": "Ba2ZnN2", "space_group": "I4/mmm", "property": "band gap", "method": {"name": "HSE06, without phonons or spin–orbit coupling, but for the values that name the coupling", "program": "dft", "known_error": "In our tests on 150 semiconductors to which it gave 1 to 4 eV, HSE06 missed the measured gap by 0.3 eV on average, and was up to about 1 eV too narrow in ionic ones."}, "notes": ["In our tests on 16 gaps under 4 eV, HSE06 with the coupling was 0.2 eV narrower than measured on average, and it can be 1 eV narrower in an ionic crystal.", "Coordinates of k are in the reciprocal axes of the conventional cell."], "values": {"band_gap_eV": 1.28, "gap_type": "indirect", "valence_top_at": "Γ", "conduction_bottom_at": "zone-boundary point k = (0.5, 0.5, 0)", "least_direct_gap_eV": 1.34, "least_direct_gap_at": "zone-boundary point k = (0.5, 0.5, 0)", "band_gap_with_spin_orbit_eV": 1.22}, "structure": {"cell": {"a": 4.175, "c": 12.906}, "sites": [["Ba", "4e", 0, 0, 0.3444], ["Zn", "2a", 0, 0, 0], ["N", "4e", 0, 0, 0.1409]], "relaxed_in": "r²SCAN", "starting_structure": "a measured one from the Crystallography Open Database"}, "ground_state": {"method": "r²SCAN", "program": "dft", "energy_above_hull_meV_per_atom": 0, "band_gap_eV": 0.73, "magnetic_order": "none"}, "notes_on_the_results": {"notes": ["The gap with spin–orbit coupling is HSE06's, less the 0.06 eV that the coupling takes from the gap in r²SCAN on this structure."]}, "run_times": {"this_property": ["HSE06 single point with band energies (5 atoms, 147 k-points, bands at 1 k-point): 4.4 min on 16 vCPUs (Intel Xeon).", "r²SCAN+SOC single point with band energies (5 atoms, 147 k-points, with a search for the band edges): 10 s on 16 vCPUs (AMD EPYC).", "Together these used 73 vCPU-minutes.", "Of these, the runs added for a study of the band edges with spin–orbit coupling used 2.7 vCPU-minutes."]}}